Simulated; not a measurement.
{"formula": "HfZr5Pd6", "space_group": "C2/m", "property": "plasma frequency and Fermi velocity", "method": {"name": "r²SCAN", "program": "The DFT code and BoltzTraP2 26.3.1", "known_error": "In our tests on 28 metals, its plasma frequencies missed the measured ones by 13% in the median and were mostly too high, most of all in the magnets Fe and FeSn, at 1.7 and 2.6 times the measured."}, "notes": ["BoltzTraP2 interpolated the bands from 1938 irreducible k-points. The sums over the Fermi surface are at 300 K, without spin–orbit coupling. The plasma frequency is Drude's, unscreened. All electrons are taken to have one mean free path λ, which isn't calculated. Correlations that make electrons heavier are left out.", "These are the figures of the magnetic order that is given, and can change much with that order.", "The remaining notes are on the crystal's structure and ground state.", "r²SCAN can give a metal moments that are too large, or that the real one lacks, and can choose the wrong order."], "caution": "The crystal's structure or ground state is in some doubt; see the notes after the results.", "values": {"plasma_frequency_eV": 3.28, "rms_fermi_velocity_1e5_m_per_s": 3.4, "resistivity_times_mean_free_path_1e-16_ohm_m2": 17.1, "lowest_plasma_frequency_eV": 2.38, "highest_plasma_frequency_eV": 3.95, "resistivity_times_mean_free_path_along_best_axis_1e-16_ohm_m2": 11.9, "resistivity_times_mean_free_path_along_worst_axis_1e-16_ohm_m2": 28.3, "spin_polarisation_of_current_percent": -1}, "structure": {"cell": {"a": 14.017, "b": 7.107, "c": 4.673, "beta": 107.48}, "sites": [["Hf", "2a", 0, 0, 0], ["Zr", "2b", 0, 0.5, 0], ["Zr", "4i", 0.1879, 0, 0.6553], ["Zr", "4i", 0.3542, 0, 0.3433], ["Pd", "4h", 0, 0.2057, 0.5], ["Pd", "8j", 0.1651, 0.217, 0.1274]], "relaxed_in": "r²SCAN", "starting_structure": "a calculated one from the Alexandria database"}, "ground_state": {"method": "r²SCAN", "program": "dft", "energy_above_hull_meV_per_atom": 52, "magnetic_order": "ferrimagnetic", "kind_of_order_is_decided_in_this_method": false}, "notes_on_the_results": {"notes": ["The plasma frequency is 3.95 eV at 6° from c, 3.32 at 6° from the normal to the bc plane and 2.38 along b, with a root mean square of 3.28.", "The resistivity times λ is 11.9 × 10⁻¹⁶ Ω m² at 7° from c, 17.7 at 7° from the normal to the bc plane and 28.3 along b, with a harmonic mean of 17.1.", "The mean plasma frequency is 2.31 eV for the majority spin and 2.33 eV for the minority spin, which add in squares. In these sums the two spins have 0.37 and 0.29 states per eV and atom, with root-mean-square velocities of 3.20 and 3.64 × 10⁵ m/s. With one relaxation time, the current's spin polarisation is 1%, in favour of the minority spin.", "The remaining notes are on the crystal's structure and ground state.", "The magnetic order is undecided, since the lowest states are too close to rank with confidence.", "In its magnetic order, a distortion shifts atoms by up to 0.05 Å, which is averaged out in the structure that is given."]}, "run_times": {"this_property": ["r²SCAN single point with band energies, 12 runs (12 atoms, 384 k-points, spin-polarised): from 88 s (bands at 388 k-points) to 5.8 min (bands at 387 k-points) on 16 vCPUs, summing to 41 min.", "BoltzTraP2, band interpolation and Boltzmann transport, 4 runs (12 atoms): from 5 s (15 bands, 95 irreducible k-points) to 20 s (16 bands, 1,938 irreducible k-points) on 4 vCPUs (Intel Xeon), summing to 39 s.", "Together these used 11 vCPU-hours."]}}